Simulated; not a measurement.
{"formula": "K5Hg3F12", "space_group": "P-62m", "property": "magnetic ground state among collinear orders", "method": {"name": "r²SCAN", "program": "dft", "known_error": "On oxides and halides that come out as metals without a U in our tests, it told rightly whether a magnet has a net moment or is an antiferromagnet in 25 of 44, and gave moments to 32 of 38 that have no magnetic order. Its competing phases and elements may have used any of our builds. Put on one zero, their energies agreed within 0.13 meV per atom in nine of ten, but about one magnetic run in fifty ended in another state."}, "notes": ["The moments are spins alone, and a site's is that within a sphere whose radius is about 0.4 of its atom's shortest bond.", "A label such as F1 counts that element's sites, in the structure's order.", "The values with spin–orbit coupling rest on a further run, with no atom moved and the spins started along c. All the others leave it out.", "Without a U, r²SCAN can turn an insulating oxide or halide with moments into a metal.", "r²SCAN can give a metal moments that are too large, or that the real one lacks, and can choose the wrong order."], "caution": "Some of these results are doubtful; see the notes after them.", "values": {"magnetic_order": "ferromagnetic", "kind_of_order_is_decided_in_this_method": false, "net_moment_μB_per_formula_unit": 1.0, "magnetisation_T": 0.033, "site_moments_μB": {"Hg": 0.11, "F1": 0.04, "F2": 0.05, "F3": 0.07}, "spin_polarisation_at_fermi_level_percent": -100, "whole_band_gap_of_the_insulating_spin_eV": 3.35, "with_spin_orbit": {"net_spin_moment_μB_per_formula_unit": 0.97}, "without_it_on_the_same_k_points": {"net_spin_moment_μB_per_formula_unit": 1.0}, "list_of_orders": [{"order": "parallel spins", "energy_meV_per_magnetic_atom": 0}, {"order": "no moments", "energy_meV_per_magnetic_atom": 19.0}]}, "structure": {"cell": {"a": 10.473, "c": 3.712}, "sites": [["K", "2c", "1/3", "2/3", 0], ["K", "3f", 0.2791, 0, 0], ["Hg", "3g", 0.658, 0, 0.5], ["F", "3f", 0.5245, 0, 0], ["F", "3f", 0.7963, 0, 0], ["F", "6k", 0.2107, 0.4471, 0.5]], "relaxed_in": "r²SCAN", "starting_structure": "a calculated one from the Alexandria database"}, "ground_state": {"method": "r²SCAN", "program": "dft", "energy_above_hull_meV_per_atom": 4}, "notes_on_the_results": {"notes": ["By their coarse meshes of k-points, the list's energies can be several meV off.", "The polarisation is averaged over about 0.1 eV, and is negative since it favours the minority spin.", "The magnetic order is undecided, since a rougher run with opposed spins, which are slight within the atomic spheres, ended near or below parallel spins and wasn't followed up. The values are for the lowest of the other states.", "No state is clearly lower than this one, of those found from seven collinear starts. The list's distances and energies, per Hg, are from rougher runs with fewer k-points, on the structure relaxed from parallel spins. With the full k-points, and relaxed only where that promised a gain, the best other state lies 18.6 meV per Hg higher. One rougher run, whose opposed spins are slight within the atomic spheres, ended 0.3 meV per Hg above parallel spins, and isn't counted among the other states. So parallel spins may lead by less or not at all.", "It is a half-metal, with its gap in the majority spin."]}}